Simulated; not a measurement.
{"formula": "YPd9Ag2", "space_group": "P4/mmm", "property": "electric field gradients and quadrupole couplings", "method": {"name": "r²SCAN", "program": "our DFT code", "known_error": "In our tests on 74 crystals, 83 quadrupole couplings of various elements lay typically 10% from the measured ones, and within 25% four times in five, though small ones can be far off."}, "notes": ["The gradients are for atoms at rest. Vzz is the tensor's principal value of largest size. A coupling is the size of eQVzz/h, for the isotope's tabulated quadrupole moment Q (Stone, IAEA, INDC(NDS)-0833, 2021). A site's number counts its element's sites in the structure's order."], "caution": "Some of these results are doubtful; see the notes after them.", "structure": {"cell": {"a": 4.016, "c": 11.932}, "sites": [["Y", "1a", 0, 0, 0], ["Pd", "1c", 0.5, 0.5, 0], ["Pd", "2e", 0, 0.5, 0.5], ["Pd", "2h", 0.5, 0.5, 0.3368], ["Pd", "4i", 0, 0.5, 0.1741], ["Ag", "2g", 0, 0, 0.3387]], "relaxed_in": "r²SCAN", "starting_structure": "a calculated one from the Alexandria database"}, "values": {"sites": {"Y": {"Vzz_1e21_V_per_m2": -0.65, "asymmetry": 0.0}, "Pd1": {"Vzz_1e21_V_per_m2": -11.1, "asymmetry": 0.0, "Vzz_axis": "along c", "isotope": "105Pd", "quadrupole_coupling_size_MHz": 178, "highest_NQR_line_MHz": 53.4}, "Pd2": {"Vzz_1e21_V_per_m2": 2.07, "asymmetry": 0.55, "Vzz_axis": "at right angles to c", "isotope": "105Pd", "quadrupole_coupling_size_MHz": 33.0, "highest_NQR_line_MHz": 9.4}, "Pd3": {"Vzz_1e21_V_per_m2": 1.78, "asymmetry": 0.0, "Vzz_axis": "along c", "isotope": "105Pd", "quadrupole_coupling_size_MHz": 28.4, "highest_NQR_line_MHz": 8.53}, "Pd4": {"Vzz_1e21_V_per_m2": -4.16, "asymmetry": 0.28, "Vzz_axis": "at right angles to c", "isotope": "105Pd", "quadrupole_coupling_size_MHz": 66.4, "highest_NQR_line_MHz": 19.6}, "Ag": {"Vzz_1e21_V_per_m2": 0.07, "asymmetry": 0.0}}}, "ground_state": {"method": "r²SCAN", "program": "our DFT code", "energy_above_hull_meV_per_atom": 18, "magnetic_order": "none"}, "notes_on_the_results": {"notes": ["At Pd2, a coarser mesh of k-points changes the gradient by 7%.", "By Löwdin's projections, Pd1's d orbitals hold 9.35 electrons, and dxy + dx²−y² − (dxz + dyz)/2 − dz² is 0.00, with z along the axis of Vzz; Pd2's d orbitals hold 9.40 electrons, and dxy + dx²−y² − (dxz + dyz)/2 − dz² is +0.06, with z along the axis of Vzz; Pd4's d orbitals hold 9.38 electrons, and dxy + dx²−y² − (dxz + dyz)/2 − dz² is +0.04, with z along the axis of Vzz. These counts move charge from anions to cations, so they compare only between sites with like neighbours, and to about 0.03 electron. A positive imbalance makes Vzz more positive, but uneven p orbitals, which aren't counted, often outweigh it.", "The gradient at Pd1, Pd2, Pd3 and Pd4 is what is left of large parts that cancel. In our repeats of gradients over 0.3 × 10²¹ V/m² that passed our other checks, our DFT code's and VASP's sizes differed by over a quarter at 3 of 36 sites of Pd and 12 of 55 of Pt.", "At Y and Ag, a coarser mesh of k-points may change the gradient by up to a quarter, or by 0.04 × 10²¹ V/m² where it is small."]}, "run_times": {"this_property": ["Our DFT code, r²SCAN single point with electric field gradients (12 atoms, 968 k-points): 11 s on 16 vCPUs (AMD EPYC).", "Our DFT code, r²SCAN single point with electric field gradients (12 atoms, 432 k-points): 34 s on 4 vCPUs (Intel Xeon).", "Our DFT code, r²SCAN single point (12 atoms, 432 k-points): 86 s on 4 vCPUs (Intel Xeon).", "Together these used 11 vCPU-minutes."]}}